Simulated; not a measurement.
{"formula": "Ba6Ru2ON6", "space_group": "R-3", "property": "a calculation that gave no result", "of": {"calculation": "the phonons' Boltzmann equation", "settings": {"functional": "r2SCAN", "temperature": 300, "grain": 100}}, "method": {"name": "the phonons' Boltzmann equation, for the crystal as relaxed in r²SCAN", "program": "dft"}, "notes": ["The remaining notes are on the crystal's structure and ground state.", "r²SCAN can give a metal moments that are too large, or that the real one lacks, and can choose the wrong order."], "caution": "The crystal's structure or ground state is in some doubt; see the notes after the results.", "structure": {"cell": {"a": 8.046, "c": 17.295}, "sites": [["Ba", "18f", 0.016, 0.4289, 0.7478], ["Ru", "6c", 0, 0, 0.2492], ["O", "3a", 0, 0, 0], ["N", "18f", 0.0088, 0.2301, 0.2478]], "relaxed_in": "r²SCAN", "starting_structure": "a calculated one, made by putting other elements into a structure from the Materials Project or the Crystallography Open Database and relaxing it with the learned potential PET-OMat"}, "ground_state": {"method": "r²SCAN", "program": "dft", "energy_above_hull_meV_per_atom": 0, "magnetic_order": "antiferromagnetic"}, "notes_on_the_results": {"notes": ["The conductivity isn't settled, since in 1 of the first 2 pairs of displaced supercells the electrons settled with other magnetic moments than the crystal's at rest. The supercells have other k-points and another smearing than the ground state, which can change a metal's moments too.", "The remaining notes are on the crystal's structure and ground state.", "The ground state's Fermi level lies about 0.2 eV below a gap of about 0.6 eV, with 2 holes between them for every 30 atoms.", "The ground state leaves out spin–orbit coupling, which is strong on Ru, and can change or remove the moments, and with them the order and any gap."]}, "run_times": {"this_calculation": ["Drawing of randomly displaced supercells: 2 s on 4 vCPUs (AMD EPYC).", "r²SCAN single point, 4 runs (spin-polarised): from 2.2 min (90 atoms, 12 k-points) to 5.0 min (150 atoms, 2×2×2 k-mesh) on 16 vCPUs (AMD EPYC), summing to 14 min.", "Together these used 3.6 vCPU-hours."]}}